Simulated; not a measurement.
{"formula": "Sc3ZrAl8", "space_group": "P3m1", "property": "orbital make-up of the electronic states", "method": {"name": "r²SCAN, with Löwdin's projections of the states", "program": "our DFT code", "known_error": "In our tests on 61 crystals, our DFT code and VASP agreed within 0.05 eV on a centre and 1 point on a share nine times in ten, but another choice of orbitals often changes a share by 10 to 60% of itself, and typically moves a centre by 0.1 eV, or by 0.3 for an early metal's d and 0.7 for a metal's p."}, "notes": ["Our DFT code projects the states on free atoms' orbitals, made orthogonal by Löwdin's method, and our own script averages over energy, so counts and shares are approximate.", "A shell's centre is the mean energy of the middle 80% of its filled states, over all its element's atoms, and its marks are the means around their 10% and 90% points. Its count includes its share of the bonds, so a formally empty shell has one too.", "Energies are from the Fermi level, and states are counted down to −17 eV. A shell may have gaps between its marks, so its centre is a mean and needn't be a level. Weight in a distant band can pull a mark far out, and the centre too.", "Densities of states are of both spins, and are converged to about 5%, except beside narrow peaks and in dips. Those at the Fermi level are averaged over about 0.1 eV, so beside a steep edge they take in its tail.", "The rest of the states lies in shells that aren't named, such as most elements' outer s, or in no orbital, as between the atoms. Most metals' empty p shells aren't projected on, so their neighbours' counts and shares take in part of that weight.", "The d shell of Sc is wide enough to take in part of the neighbours' states, so its weight in the filled states and at the Fermi level can be too high."], "structure": {"cell": {"a": 5.313, "c": 8.761}, "sites": [["Sc", "1a", 0, 0, 0], ["Sc", "1a", 0, 0, 0.3667], ["Sc", "1b", "1/3", "2/3", 0.5017], ["Zr", "1b", "1/3", "2/3", 0.8668], ["Al", "1c", "2/3", "1/3", 0.4336], ["Al", "1c", "2/3", "1/3", 0.9341], ["Al", "3d", 0.4958, 0.5042, 0.1818], ["Al", "3d", 0.8372, 0.1628, 0.6857]], "relaxed_in": "r²SCAN", "starting_structure": "a calculated one from the Alexandria database"}, "values": {"filled_shells": {"Sc 3d": {"electrons_per_atom": 1.9, "centre_eV": -1.45, "lower_mark_eV": -4.6, "upper_mark_eV": -0.2}, "Zr 4d": {"electrons_per_atom": 3.2, "centre_eV": -1.64, "lower_mark_eV": -4.7, "upper_mark_eV": -0.3}, "Al 3p": {"electrons_per_atom": 2.4, "centre_eV": -3.47, "lower_mark_eV": -7.5, "upper_mark_eV": -0.8}}, "states_at_the_fermi_level_per_eV_per_atom": 0.5, "mean_states_per_eV_per_atom_in_ranges_from_the_fermi_level": {"−1.5 to 0 eV": 0.56, "−0.3 to 0 eV": 0.53, "0 to 0.3 eV": 0.43, "0 to 1.5 eV": 0.52}, "shares_at_the_fermi_level_percent": {"Sc 3d": 47, "Al 3p": 23, "Zr 4d": 19, "the rest": 11}, "states_at_the_fermi_level_per_eV_per_atom_of_its_element": {"Sc 3d": 0.95, "Zr 4d": 1.17, "Al 3p": 0.17}}, "ground_state": {"method": "r²SCAN", "program": "our DFT code", "energy_above_hull_meV_per_atom": 10, "magnetic_order": "none"}, "notes_on_the_results": {"notes": ["Within 1.5 eV of the Fermi level the density of states, per eV and atom and averaged over about 0.1 eV, is highest (0.78) at +1.20 eV. Within 1.5 eV of the Fermi level it is lowest (0.26) at +0.60 eV.", "The remaining notes are on the crystal's structure and ground state.", "The crystal lies 10 meV per atom above another structure of this formula, one from Alexandria in space group R3m."]}, "run_times": {"this_property": ["Our DFT code, r²SCAN single point with density of states (12 atoms, 256 k-points, 1,568-point k-mesh for the density of states): 21 s on 16 vCPUs (AMD EPYC)."]}}